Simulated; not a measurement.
{"formula": "ZnCr2O4", "space_group": "Fd-3m", "property": "the electronic and static permittivities, Born charges and optical vibrations at Γ", "method": {"name": "the dielectric response, starting from the crystal as relaxed in HSEsol", "program": "our DFT code", "run_in": "HSEsol", "as_run": ["Our DFT code calculated the response to a field and the vibrations at Γ by perturbation theory in HSEsol, for the relaxed crystal, in its magnetic order and averaged over that order's domains. The force constants come from a coarser k-mesh than usual, on which soft polar vibrations come out too soft."], "by_quantity": ["birefringence: HSEsol, of the electrons alone, at long wavelengths; in size", "refractive index: HSEsol, of the electrons alone, at long wavelengths"], "in_general": "Perturbation theory gives the electronic permittivity and, except in most magnets, the Born charges. Where it can't take the ground state's functional, another stands in. Harmonic vibrations give the ions' part. Against measurements, r²SCAN's electronic permittivity was typically 5% off (HSE06's 2%), at worst 31% high or 66% low, and the top frequency 3%. Across 120 crystals, r²SCAN's static permittivity was typically 4% off below 20, and 21% above. Our DFT code gives the electrons' response and force constants. A repeat uses VASP. Our own scripts take slopes where runs give only forces or Berry phases, impose symmetry and sum rules, find the modes, and apply Gonze and Lee's formulas."}, "notes": ["Our DFT code calculated the response to a field and the vibrations at Γ by perturbation theory in HSEsol, for the relaxed crystal, in its magnetic order and averaged over that order's domains. The force constants come from a coarser k-mesh than usual, on which soft polar vibrations come out too soft."], "values": {"electronic_permittivity": 4.42, "static_permittivity": 9.0, "refractive_index": 2.102, "birefringence": 0, "lowest_optical_vibration_at_Γ_in_cm⁻¹": 190, "highest_vibration_at_Γ_without_the_longitudinal_shift_in_cm⁻¹": 715, "highest_vibration_at_Γ_with_the_longitudinal_shift_in_cm⁻¹": 736}, "structure": {"origin_choice": 2, "cell": {"a": 8.245}, "sites": [["Zn", "8a", 0.125, 0.125, 0.125], ["Cr", "16d", 0.5, 0.5, 0.5], ["O", "32e", 0.2616, 0.2616, 0.2616]], "relaxed_in": "HSEsol", "starting_structure": "a measured one from the Crystallography Open Database"}, "notes_on_the_results": {"notes": ["Electronic permittivity ε∞, with the ions held: 4.42. Well below the gap and above the vibrations, the mean gives a refractive index of 2.102.", "Born charges in e, as means over directions: Zn +2.30, Cr +2.97 (principal values +2.38, +2.38 and +4.13), O −2.06.", "Static permittivity, with the ions free and the cell held: 8.98. Of the 4.56 that the ions add to the mean, 2.92 comes from the vibration at 508 cm⁻¹ (kinetic energy 67% O and 33% Cr), 0.73 from that at 191 cm⁻¹ (57% Zn, 29% Cr and 14% O) and 0.58 from that at 630 cm⁻¹ (77% O and 22% Cr). The polar vibrations' mean frequency, weighted by what each adds and taken over inverse squares, is 361 cm⁻¹.", "Optical vibrations at Γ, without the longitudinal shift, in cm⁻¹: 190 (×3), 191* (×3), 215 (×3), 322 (×2), 376* (×3), 452 (×3), 472, 473 (×2), 481 (×3), 508* (×3), 509 (×2), 528 (×3), 629 (×3), 630* (×3), 677, 715. Those marked * are infrared-active. The lowest one's kinetic energy is 96% Zn, and the highest one's 100% O. With the field that a long polar wave brings, the highest frequency in any direction is 736 cm⁻¹, and that vibration's kinetic energy is 71% O and 26% Cr."]}, "run_times": {"this_calculation": ["Our DFT code, HSEsol DFPT Γ-point phonons with their ground state (28 atoms, 18 k-points, spin-polarised): 35 min on 32 vCPUs (AMD EPYC).", "Our DFT code, HSEsol single point (28 atoms, 3×3×3 k-mesh, spin-polarised): 6.2 min on 16 vCPUs (Intel Xeon).", "Our DFT code, HSEsol DFPT permittivity and Born charges with their ground state (28 atoms, 3×3×3 k-mesh, spin-polarised): 14 min on 32 vCPUs (Intel Xeon).", "Together these used 28 vCPU-hours."]}}